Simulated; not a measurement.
{"formula": "La3RhPt2Sn3", "space_group": "P-62m", "property": "band gap", "method": {"name": "HSE06, without phonons or spin–orbit coupling", "program": "dft", "known_error": "In our tests HSE06 closed several narrow gaps, of up to 0.3 eV, and an optical one of 0.75 eV. A zero can also be false where the real crystal has a lower symmetry."}, "structure": {"cell": {"a": 7.662, "c": 4.182}, "sites": [["La", "3f", 0.4153, 0, 0], ["Rh", "1a", 0, 0, 0], ["Pt", "2d", "1/3", "2/3", 0.5], ["Sn", "3g", 0.7571, 0, 0.5]], "relaxed_in": "r²SCAN", "starting_structure": "a calculated one from the Open Quantum Materials Database"}, "values": {"band_gap_eV": 0.0, "band_gap_with_spin_orbit_eV": null}, "ground_state": {"method": "r²SCAN", "program": "dft", "energy_above_hull_meV_per_atom": 0, "band_gap_eV": 0.0, "band_gap_with_spin_orbit_eV": 0.0, "magnetic_order": "none"}, "notes_on_the_results": {"notes": ["HSE06 with spin–orbit coupling wasn't run, since so plain a metal would have no gap with it either."]}, "run_times": {"this_property": ["HSE06 single point with band energies (9 atoms, 112 k-points, bands at 5 k-points): 40 s on 16 vCPUs (AMD EPYC)."]}}